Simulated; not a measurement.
{"formula": "RhPt2Cu", "space_group": "Cmmm", "property": "electric field gradients and quadrupole couplings", "method": {"name": "r²SCAN", "program": "dft", "known_error": "These runs use's own PAW data, which differ from the ground state's."}, "notes": ["The gradients are for atoms at rest. Vzz is the tensor's principal value of largest size. A coupling is the size of eQVzz/h, for the isotope's tabulated quadrupole moment Q (Stone, IAEA, INDC(NDS)-0833, 2021).", "Spin–orbit coupling is left out, which can move the gradients at and beside Pt. In our tests it moved some heavy elements' by next to nothing, and Bi's in Bi₂Se₃ by over half.", "We haven't compared a gradient at Pt with measurement, so the known error doesn't cover it."], "caution": "Some of these results are doubtful; see the notes after them.", "values": {"sites": {"Rh": {"Vzz_1e21_V_per_m2": 4.36, "asymmetry": 0.46}, "Pt": {"Vzz_1e21_V_per_m2": 5.33, "asymmetry": 0.64, "Vzz_axis": "at 30° to its shortest bond (to Rh)"}, "Cu": {"Vzz_1e21_V_per_m2": -1.12, "asymmetry": 0.16, "isotope": "63Cu", "quadrupole_coupling_size_MHz": 5.98, "highest_NQR_line_MHz": 3.01}}}, "structure": {"cell": {"a": 5.411, "b": 7.669, "c": 2.706}, "sites": [["Rh", "2a", 0, 0, 0], ["Pt", "4f", 0.25, 0.25, 0.5], ["Cu", "2b", 0.5, 0, 0]], "relaxed_in": "r²SCAN", "starting_structure": "a calculated one from the Alexandria database"}, "ground_state": {"method": "r²SCAN", "program": "dft", "energy_above_hull_meV_per_atom": 0, "magnetic_order": "none"}, "notes_on_the_results": {"notes": ["By Löwdin's projections in the DFT code, Pt's d orbitals hold 8.96 electrons, and dxy + dx²−y² − (dxz + dyz)/2 − dz² is +0.13, with z along the axis of Vzz. These counts move charge from anions to cations, so they compare only between sites with like neighbours, and to about 0.03 electron. A positive imbalance makes Vzz more positive, but uneven p orbitals, which aren't counted, often outweigh it.", "The gradient at Pt is what is left of large parts that cancel.", "At Rh and Cu, a coarser mesh of k-points may change the gradient by up to a quarter, or by 0.04 × 10²¹ V/m² where it is small."]}, "run_times": {"this_property": ["r²SCAN single point with electric field gradients (4 atoms, 18,522 k-points): 58 s on 16 vCPUs (Intel Xeon).", "r²SCAN single point with electric field gradients on a coarser k-mesh as a check (4 atoms, 6,750 k-points): 89 s on 4 vCPUs (Intel Xeon).", "r²SCAN single point (4 atoms, 3,456 k-points): 35 s on 4 vCPUs (AMD EPYC).", "Together these used 24 vCPU-minutes."]}}